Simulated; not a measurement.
{"formula": "CuZn2GaSe4", "space_group": "I-42m", "property": "point defect", "of": {"defect": "Li on Zn's site"}, "method": {"name": "HSE06 supercell at one k-point, with the atoms held where r²SCAN left them after a search in PBEsol, and corrected for its size", "program": "VASP 6.6.1, with our DFT code for the band gap and the permittivities, and pydefect 0.10.1 for the correction", "known_error": "Only two deep acceptors' levels were checked, which were 0.06 and 0.13 eV deeper than measured."}, "notes": ["Charges from +1 to −1 were calculated, in a supercell of 48 atoms whose images lie 10.5 Å apart. There, at one mean-value k-point, away from Γ, VASP relaxed eight defect structures with PBEsol, and then, with r²SCAN, the best at each charge that the defect held. A relaxation stops, often at its first step in the second functional, once it is predicted to gain under 4 meV more in the first or 8 meV in the second, and that gain is counted. One that runs out of steps may have up to 50 meV left. The size correction (after Kumagai and Oba) uses a static permittivity of 10.3 to 10.5 by axis.", "Only the nearest neighbours are listed, so longer bonds may be left out.", "A shallow level's depth isn't the hybrid's own, since the model takes its mass and permittivity from the study in r²SCAN.", "The remaining notes are on the crystal's structure and ground state.", "r²SCAN puts Cu's and Ag's filled d levels too high, so such a compound's gap is typically 0.6 to 1.1 eV too narrow, and can close."], "caution": "Some of these results are doubtful; see the notes after them.", "values": {"host_band_gap_eV": 1.8, "stable_charges": [0, -1], "transition_levels": [{"charges": "0/-1", "above_valence_band_eV": 0.06, "below_conduction_band_eV": 1.74, "kind": "shallow acceptor"}]}, "structure": {"cell": {"a": 5.641, "c": 11.197}, "sites": [["Cu", "2a", 0, 0, 0], ["Zn", "4d", 0, 0.5, 0.25], ["Ga", "2b", 0, 0, 0.5], ["Se", "8i", 0.2492, 0.2492, 0.1226]], "relaxed_in": "r²SCAN", "starting_structure": "a calculated one from the Materials Project"}, "ground_state": {"method": "r²SCAN", "program": "our DFT code", "energy_above_hull_meV_per_atom": 4, "magnetic_order": "none"}, "notes_on_the_results": {"notes": ["VASP then ran HSE06 on two of the defect's structures and on the perfect cell, with the atoms held. Those are the states that were stable in r²SCAN or might become so, and the hybrid hasn't tested any other charge. The valence-band top is the perfect cell's highest level, moved by r²SCAN's step from its k-point to the true top, and the gap of 1.8 eV is HSE06's by our DFT code.", "As the Fermi level rises through the gap, the defect's charge goes from 0 to −1. (0/−1) is shallow: no deeper state of its hole was found, and a hydrogen-like model with a calculated band mass of 0.48 free-electron masses binds it by roughly 0.06 eV. No positive state was found to be stable in the gap.", "Counting from the valence-band top, the study from r²SCAN's energies, in the same gap, has (0/−1) shallow, about 0.06 eV from the valence-band top by a hydrogen-like model.", "At a charge of −1, it has 4 Se at 2.47 Å, where Zn had 4 Se at 2.45 Å.", "In HSE06 some of the charge is in a band at a charge of 0, so that state is left out.", "These further numbers aren't settled. A state at a charge of 0 isn't counted, since some of the charge is in a band. If it is counted, then by HSE06's own states, at 0 and −1, (0/−1) lies 0.19 eV above the valence-band top. The energy of so spread a hole depends on the cell. At its one k-point, the perfect crystal's highest filled level lies 0.15 eV below the valence-band top, and the hole gains up to 0.12 eV by exchange with itself."]}, "run_times": {"this_property": ["Our DFT code, r²SCAN single point (8 atoms, 75 k-points): 8 s on 4 vCPUs (Intel Xeon 6975P-C).", "Our DFT code, HSE06 single point (8 atoms, 75 k-points): 33 s on 16 vCPUs (AMD EPYC).", "Our DFT code, r²SCAN single point with band energies (8 atoms, 5×5×5 k-mesh, bands at 4 k-points): 11 s on 4 vCPUs (AMD EPYC).", "Our DFT code, r²SCAN DFPT Γ-point phonons, permittivity and Born charges with their ground state (8 atoms, 147 k-points, 8×8×8 k-mesh for the density and further k-points of its own for the field's response): 67 s on 16 vCPUs (AMD EPYC).", "pydefect, finite-size charge corrections, 8 runs: 2 to 4 s each on 4 vCPUs (AMD EPYC), summing to 18 s.", "Its runs, timed or not, include those on the perfect crystal, and the semilocal search for the defect's structures."]}}